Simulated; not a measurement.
{"series": "Responses to fields and strains: Fluorite oxides with 4 Y on cation sites, 2 Ge on cation sites and 2 anion vacancies, in a cell of 32 formula units, stress-free", "what_changes": "the host", "about": "These values are gathered from the members' own records, and the series may have further members that aren't given here. A pair of members is compared in the methods that have both. The methods disagree on it if two put it in opposite orders, each by more than any stated margin, and it's otherwise too close to tell if one is within that margin. Signs are counted likewise. A percentage is null where the mean size is within the margin. Agreement between methods doesn't show that they're right.", "quantities": [{"quantity": "the polar phase's mean static permittivity", "methods_and_checks": ["DFT, for one domain at 0 K, from structures that the learned potential PET-MAD proposed. Each functional has its own relaxations. Against measurements, the static permittivity of stress-free cells in r²SCAN+rVV10 had errors of −31 to +145% (8 values) in HfO2 and its alloys and −11 to +27% (6 values) in ZrO2 and its alloys."], "members": [{"member": "Hf0.5Zr0.5O2", "r²SCAN+rVV10": 24.5, "r²SCAN": 25.0, "PBEsol": 26.1, "LDA": 27.8, "HSE06": 24.3}, {"member": "HfO2", "r²SCAN+rVV10": 22.4, "r²SCAN": 23.0, "PBEsol": 24.1, "LDA": 24.2, "HSE06": 22.4}, {"member": "ZrO2", "note": "In r²SCAN+rVV10, r²SCAN, LDA and HSE06 the polar cell lies 25 to 29% of the way from the pure phase to the tetragonal phase, so its piezoelectric constants can be far from an undistorted one's.", "r²SCAN+rVV10": 32.0, "r²SCAN": 29.7, "PBEsol": 32.9, "LDA": 32.6, "HSE06": 28.4}], "agreement": {"margin": 0.3, "all methods": {"on_each_member's_sign": {"agree": 3, "disagree": 0}, "on_each_pair's_order": {"agree": 3, "disagree": 0}}, "r²SCAN against r²SCAN+rVV10": {"on_each_member's_sign": {"agree": 3, "disagree": 0}, "on_each_pair's_order": {"agree": 3, "disagree": 0}, "mean_difference": -0.4, "mean_absolute_difference_as_percent_of_the_mean_size": 4.3, "mean_absolute_difference_in_changes_between_members_as_percent_of_their_mean_size": 30.2}, "PBEsol against r²SCAN+rVV10": {"on_each_member's_sign": {"agree": 3, "disagree": 0}, "on_each_pair's_order": {"agree": 3, "disagree": 0}, "mean_difference": 1.4, "mean_absolute_difference_as_percent_of_the_mean_size": 5.3, "mean_absolute_difference_in_changes_between_members_as_percent_of_their_mean_size": 8.3}, "LDA against r²SCAN+rVV10": {"on_each_member's_sign": {"agree": 3, "disagree": 0}, "on_each_pair's_order": {"agree": 3, "disagree": 0}, "mean_difference": 1.9, "mean_absolute_difference_as_percent_of_the_mean_size": 7.2, "mean_absolute_difference_in_changes_between_members_as_percent_of_their_mean_size": 28.1}, "HSE06 against r²SCAN+rVV10": {"on_each_member's_sign": {"agree": 3, "disagree": 0}, "on_each_pair's_order": {"agree": 3, "disagree": 0}, "mean_difference": -1.27, "mean_absolute_difference_as_percent_of_the_mean_size": 4.8, "mean_absolute_difference_in_changes_between_members_as_percent_of_their_mean_size": 37.5}}}, {"quantity": "the polar phase's e33, in C/m²", "methods_and_checks": ["DFT, for one domain at 0 K, from structures that the learned potential PET-MAD proposed. Each functional has its own relaxations. Signs are for an axis along the polarisation, as counted from the fluorite structure. This quantity wasn't checked against measurements in HfO2 or ZrO2."], "members": [{"member": "Hf0.5Zr0.5O2", "r²SCAN": -1.01, "PBEsol": -1.19, "LDA": -1.91, "HSE06": -0.94}, {"member": "HfO2", "r²SCAN": -0.9, "PBEsol": -1.14, "LDA": -1.62, "HSE06": -0.9}, {"member": "ZrO2", "note": "In r²SCAN+rVV10, r²SCAN, LDA and HSE06 the polar cell lies 25 to 29% of the way from the pure phase to the tetragonal phase, so its piezoelectric constants can be far from an undistorted one's.", "r²SCAN": -0.58, "PBEsol": -0.79, "LDA": -1.22, "HSE06": -0.52}]}, {"quantity": "the polar phase's d33 with its plane clamped, in pm/V", "methods_and_checks": ["DFT, for one domain at 0 K, from structures that the learned potential PET-MAD proposed. Each functional has its own relaxations. Signs are for an axis along the polarisation, as counted from the fluorite structure. This quantity wasn't checked against measurements in HfO2 or ZrO2."], "members": [{"member": "Hf0.5Zr0.5O2", "r²SCAN": -3.02, "PBEsol": -3.93, "LDA": -7.55, "HSE06": -2.77}, {"member": "HfO2", "r²SCAN": -2.6, "PBEsol": -3.76, "LDA": -6.07, "HSE06": -2.57}, {"member": "ZrO2", "note": "In r²SCAN+rVV10, r²SCAN, LDA and HSE06 the polar cell lies 25 to 29% of the way from the pure phase to the tetragonal phase, so its piezoelectric constants can be far from an undistorted one's.", "r²SCAN": -1.7, "PBEsol": -2.63, "LDA": -3.84, "HSE06": -1.49}]}, {"quantity": "the tetragonal phase's mean static permittivity", "methods_and_checks": ["DFT, for one domain at 0 K, from structures that the learned potential PET-MAD proposed. Each functional has its own relaxations. Against measurements, the static permittivity of stress-free cells in r²SCAN+rVV10 had errors of −31 to +145% (8 values) in HfO2 and its alloys and −11 to +27% (6 values) in ZrO2 and its alloys."], "members": [{"member": "Hf0.5Zr0.5O2", "note": "In r²SCAN+rVV10, r²SCAN and HSE06 the tetragonal cell has distorted with the cell's own period, and only 67 to 77% of the Hf and Zr that could have eight bonds keep them. That can halve its permittivity.", "r²SCAN+rVV10": 33.5, "r²SCAN": 34.9, "PBEsol": 37.0, "LDA": 32.3, "HSE06": 32.0}, {"member": "HfO2", "note": "In every method the tetragonal cell has distorted with the cell's own period, and only 41 to 77% of the Hf and Zr that could have eight bonds keep them. That can halve its permittivity.", "r²SCAN+rVV10": 30.4, "r²SCAN": 31.7, "PBEsol": 33.0, "LDA": 31.6, "HSE06": 29.9}, {"member": "ZrO2", "note": "In r²SCAN and HSE06 the tetragonal cell has distorted with the cell's own period, and only 72 to 77% of the Hf and Zr that could have eight bonds keep them. That can halve its permittivity.", "r²SCAN+rVV10": 33.8, "r²SCAN": 34.4, "PBEsol": 37.0, "LDA": 33.5, "HSE06": 32.6}], "agreement": {"margin": 0.3, "all methods": {"on_each_member's_sign": {"agree": 3, "disagree": 0}, "on_each_pair's_order": {"agree": 2, "disagree": 1}}, "r²SCAN against r²SCAN+rVV10": {"on_each_member's_sign": {"agree": 3, "disagree": 0}, "on_each_pair's_order": {"agree": 2, "disagree": 0, "too_close_to_tell": 1}, "mean_difference": 1.1, "mean_absolute_difference_as_percent_of_the_mean_size": 3.4, "mean_absolute_difference_in_changes_between_members_as_percent_of_their_mean_size": 23.5}, "PBEsol against r²SCAN+rVV10": {"on_each_member's_sign": {"agree": 3, "disagree": 0}, "on_each_pair's_order": {"agree": 2, "disagree": 0, "too_close_to_tell": 1}, "mean_difference": 3.1, "mean_absolute_difference_as_percent_of_the_mean_size": 9.5, "mean_absolute_difference_in_changes_between_members_as_percent_of_their_mean_size": 26.5}, "LDA against r²SCAN+rVV10": {"on_each_member's_sign": {"agree": 3, "disagree": 0}, "on_each_pair's_order": {"agree": 2, "disagree": 0, "too_close_to_tell": 1}, "mean_difference": -0.1, "mean_absolute_difference_as_percent_of_the_mean_size": 2.8, "mean_absolute_difference_in_changes_between_members_as_percent_of_their_mean_size": 70.6}, "HSE06 against r²SCAN+rVV10": {"on_each_member's_sign": {"agree": 3, "disagree": 0}, "on_each_pair's_order": {"agree": 2, "disagree": 0, "too_close_to_tell": 1}, "mean_difference": -1.07, "mean_absolute_difference_as_percent_of_the_mean_size": 3.3, "mean_absolute_difference_in_changes_between_members_as_percent_of_their_mean_size": 29.4}}}, {"quantity": "the monoclinic phase's mean static permittivity", "methods_and_checks": ["DFT, for one domain at 0 K, from structures that the learned potential PET-MAD proposed. Each functional has its own relaxations. Against measurements, the static permittivity of stress-free cells in r²SCAN+rVV10 had errors of −31 to +145% (8 values) in HfO2 and its alloys and −11 to +27% (6 values) in ZrO2 and its alloys."], "members": [{"member": "Hf0.5Zr0.5O2", "r²SCAN+rVV10": 17.8, "r²SCAN": 18.2, "PBEsol": 18.6, "LDA": 17.7, "HSE06": 17.6}, {"member": "HfO2", "r²SCAN+rVV10": 16.8, "r²SCAN": 17.3, "PBEsol": 17.7, "LDA": 16.9, "HSE06": 16.8}, {"member": "ZrO2", "r²SCAN+rVV10": 18.8, "r²SCAN": 19.2, "PBEsol": 19.5, "LDA": 18.3, "HSE06": 18.6}], "agreement": {"margin": 0.2, "all methods": {"on_each_member's_sign": {"agree": 3, "disagree": 0}, "on_each_pair's_order": {"agree": 3, "disagree": 0}}, "r²SCAN against r²SCAN+rVV10": {"on_each_member's_sign": {"agree": 3, "disagree": 0}, "on_each_pair's_order": {"agree": 3, "disagree": 0}, "mean_difference": 0.433, "mean_absolute_difference_as_percent_of_the_mean_size": 2.4, "mean_absolute_difference_in_changes_between_members_as_percent_of_their_mean_size": 5.0}, "PBEsol against r²SCAN+rVV10": {"on_each_member's_sign": {"agree": 3, "disagree": 0}, "on_each_pair's_order": {"agree": 3, "disagree": 0}, "mean_difference": 0.8, "mean_absolute_difference_as_percent_of_the_mean_size": 4.5, "mean_absolute_difference_in_changes_between_members_as_percent_of_their_mean_size": 10.0}, "LDA against r²SCAN+rVV10": {"on_each_member's_sign": {"agree": 3, "disagree": 0}, "on_each_pair's_order": {"agree": 3, "disagree": 0}, "mean_difference": -0.167, "mean_absolute_difference_as_percent_of_the_mean_size": 1.3, "mean_absolute_difference_in_changes_between_members_as_percent_of_their_mean_size": 30.0}, "HSE06 against r²SCAN+rVV10": {"on_each_member's_sign": {"agree": 3, "disagree": 0}, "on_each_pair's_order": {"agree": 3, "disagree": 0}, "mean_difference": -0.133, "mean_absolute_difference_as_percent_of_the_mean_size": 0.7, "mean_absolute_difference_in_changes_between_members_as_percent_of_their_mean_size": 10.0}}}]}